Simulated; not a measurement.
{"material": "amorphous SiO₂/largely crystalline HfO₂ with an oxide layer of 75% Th and 25% Mg", "family": "dipole layers between amorphous silica and largely crystalline hafnia", "design": {"dopant": "Th", "codopant": "Mg", "share": 25}, "added_cations_1e14_per_cm2": {"Mg": 1.81, "Th": 5.44}, "method": "Learned potentials made this structure. NEP89 quenched the two films, and PET-MAD relaxed them, and then, with every mass set to 25 u, melted the middle of the stack at 5000 K, held it at 3200 K for 4.5 ps, cooled it to 1400 K in 9 ps and then to 100 K, and relaxed it. r²SCAN at 500 eV (PAW, Γ point, dipole correction) then relaxed it for up to 12 steps, towards 0.12 eV/Å. Atoms tagged 0 stayed where the potentials put them, and those tagged 2 moved as one body. The undoped stacks' and crystalline oxides' values were calculated beforehand in the DFT code, with the same PAW files. A threshold shift is the vacuum step of a blank, which is the same stack with a layer of HfO₂, less this stack's.", "check_against_measurements": "This method missed its check: for six elements, differences between mean shifts were 0.32 V off, where 0.25 was allowed and predicting no change gives 0.44. That supports a large change's direction, and not its size. The other quantities are unchecked. No measured shift was compared for Th.", "limits": "There is no silicon channel, gate metal or fixed charge, and the layer was put at the interface by hand. The potentials have no explicit long-range electrostatics. PET-MAD's energies favour large dipoles more than r²SCAN's do, so it probably exaggerates differences between layers. The slab's free faces can set its gap. The melt's height is fixed by an assumed volume for each oxide, which the added thickness mostly repeats.", "note": "This is one small glass. Its step scatters from glass to glass by 0.6 to 1.2 V, depending on the layer, so only the mean of many is a prediction. A state's shares are as the DFT code divides it among the atoms, and another division would give other shares.", "zero_of_the_shifts": "The blank only adds HfO₂ to HfO₂, which should shift nothing, yet its vacuum step lies 0.26 ± 0.05 V from that of the stack with no layer, for an unknown cause. So the zero of these shifts is unsure by about that much, and those from the blank were mostly more negative than the measured ones.", "threshold_shift_of_all_cells_V": {"mean": -0.426, "standard_error": 0.066, "cells": 126, "mean_from_the_stack_with_no_layer": -0.151}, "r2SCAN": {"vacuum_step_hafnia_less_silica_eV": -1.498, "slab_gap_eV": 4.289, "highest_filled_state_shares": {"O": 0.95, "Si": 0.02, "Hf": 0.01, "Th": 0.02, "Mg": 0.0}, "lowest_empty_state_shares": {"O": 0.4, "Si": 0.0, "Hf": 0.36, "Th": 0.24, "Mg": 0.0}, "threshold_shift_V": -0.343, "largest_force_left_eV_per_angstrom": 0.123, "dopants": {"Mg": {"effective_coordination_number": 4.7, "oxygen_bond_angstrom": 2.043, "share_of_its_oxygens_on_Si": 0.7, "share_of_its_oxygens_on_Hf": 0.5}, "Th": {"effective_coordination_number": 5.65, "oxygen_bond_angstrom": 2.346, "share_of_its_oxygens_on_Si": 0.52, "share_of_its_oxygens_on_Hf": 0.55}}, "Si_O_Si_bridges": 39, "oxygens_on_one_Si": 19, "O_O_bonds": 0}, "structure_from_the_learned_potentials": {"cell_angstrom": [10.5, 10.5, 30.0], "elements": "O Si O Si O O Si Si O Si O Si O O O O Si O O O O Si Si O O O Si O O O O O Si O O O O Si O O O O Si O O Si Si Si O O O Si O O Si O O O O O O Si Si O O O O O Si Si Si Si O Hf O O Hf O O O Hf Hf O O O Hf O Hf O Hf O O Hf O O O O Hf O O O O O Hf Hf O O Hf Hf O O Hf Hf O Hf O O Hf O O O O O O O O Hf O Hf O Hf O O O O O O Hf O O O Hf Hf Hf O Th O Th O O O O O O O Th Th O Mg O Th O O O Mg Th", "tags": "0011100001111100010101111001100101010111011010111111001101100000000000111122222221121211112122221211111121212222222221211112222111221212111121111111111111111111111111", "positions_angstrom": [[10.264, 2.8, 5.734], [2.263, 7.018, 7.278], [1.671, 3.407, 15.399], [9.166, 10.12, 11.04], [3.763, 6.637, 11.067], [3.798, 2.827, 8.523], [10.419, 5.594, 7.774], [8.931, 3.667, 6.243], [3.517, 6.931, 6.275], [4.382, 6.14, 12.488], [5.28, 1.387, 10.388], [3.835, 2.125, 10.03], [8.11, 4.442, 12.196], [5.783, 9.323, 11.138], [2.628, 7.058, 8.859], [5.298, 7.05, 8.099], [6.586, 6.3, 8.691], [8.911, 9.671, 12.567], [7.691, 7.498, 8.756], [8.862, 6.327, 10.883], [1.378, 5.684, 7.095], [0.838, 9.233, 15.959], [6.07, 8.475, 12.511], [9.111, 2.695, 10.308], [0.172, 0.311, 11.006], [4.754, 1.205, 6.582], [3.985, 2.627, 6.919], [7.81, 0.246, 10.338], [4.768, 7.65, 13.138], [5.816, 10.239, 8.552], [1.142, 0.468, 6.364], [10.2, 9.168, 14.8], [9.658, 3.0, 8.804], [2.373, 2.419, 18.486], [2.437, 2.69, 6.37], [2.081, 5.895, 16.174], [10.167, 6.987, 8.55], [7.296, 5.808, 11.562], [3.543, 3.19, 11.193], [7.236, 7.361, 12.264], [7.506, 3.908, 5.456], [2.376, 9.017, 10.761], [6.188, 0.046, 10.108], [3.308, 9.922, 7.674], [0.179, 3.162, 12.435], [5.055, 7.336, 6.512], [1.556, 10.327, 10.233], [9.049, 7.363, 9.627], [6.497, 5.656, 10.148], [8.18, 2.048, 12.833], [9.487, 8.745, 10.263], [1.031, 4.93, 15.45], [1.452, 8.335, 6.77], [1.031, 9.946, 8.771], [2.422, 7.375, 10.481], [2.62, 1.042, 10.212], [5.306, 8.948, 6.288], [1.129, 6.901, 11.35], [5.836, 5.316, 12.454], [5.923, 6.235, 5.646], [10.247, 4.506, 8.956], [1.723, 9.815, 7.349], [6.281, 4.722, 6.218], [6.855, 5.044, 7.707], [4.933, 3.802, 6.29], [8.547, 2.899, 7.626], [9.44, 5.187, 6.553], [0.447, 2.175, 8.219], [0.943, 2.064, 6.649], [4.836, 10.209, 7.247], [5.45, 2.552, 15.472], [9.147, 3.047, 11.941], [0.709, 5.51, 13.974], [8.679, 3.335, 16.462], [0.625, 6.549, 24.48], [0.62, 8.991, 24.542], [9.375, 2.603, 24.119], [2.371, 6.598, 22.521], [4.12, 6.548, 24.478], [2.372, 1.351, 22.537], [2.371, 7.844, 24.11], [2.328, 1.668, 16.507], [7.62, 4.925, 17.39], [9.371, 9.323, 22.728], [5.952, 0.617, 18.77], [5.874, 2.603, 24.119], [4.212, 0.22, 20.796], [5.887, 1.785, 20.435], [9.529, 5.548, 18.877], [2.193, 6.423, 20.401], [5.868, 6.602, 22.521], [4.485, 8.412, 17.013], [0.624, 5.186, 23.003], [2.372, 4.069, 22.722], [7.623, 8.991, 24.544], [0.622, 3.748, 24.538], [7.609, 0.15, 20.839], [9.372, 7.847, 24.112], [5.924, 0.976, 15.474], [3.381, 7.741, 19.272], [0.673, 7.859, 20.141], [8.192, 7.771, 19.264], [5.969, 3.646, 19.241], [9.548, 6.726, 20.428], [4.122, 10.438, 23.02], [2.338, 10.221, 19.149], [9.375, 6.599, 22.525], [2.495, 1.318, 20.327], [7.623, 10.439, 23.022], [5.874, 4.074, 22.724], [7.623, 1.306, 24.496], [2.373, 2.601, 24.12], [0.622, 10.438, 23.02], [9.376, 4.069, 22.72], [7.626, 5.185, 23.001], [0.626, 1.304, 24.496], [4.12, 8.989, 24.54], [9.207, 1.311, 20.34], [4.123, 1.303, 24.495], [7.768, 2.705, 20.716], [4.044, 5.523, 20.883], [8.97, 2.655, 18.397], [0.59, 0.74, 20.841], [5.873, 9.327, 22.732], [7.626, 3.748, 24.534], [5.873, 1.355, 22.537], [5.871, 7.845, 24.11], [4.024, 2.724, 20.375], [7.503, 9.634, 18.72], [9.352, 10.392, 18.934], [4.122, 5.185, 23.003], [2.371, 9.324, 22.729], [7.692, 5.533, 20.836], [9.373, 1.35, 22.539], [0.583, 5.349, 20.957], [7.62, 6.551, 24.474], [7.738, 9.066, 16.828], [4.225, 9.713, 18.7], [10.085, 4.758, 16.217], [2.477, 5.289, 18.755], [4.122, 3.746, 24.536], [3.986, 3.828, 18.599], [3.307, 6.788, 17.421], [7.969, 4.189, 19.263], [0.378, 8.248, 17.222], [2.462, 3.231, 13.108], [4.858, 5.709, 17.982], [4.27, 9.78, 15.108], [5.821, 8.705, 19.553], [6.31, 9.507, 13.731], [4.838, 2.937, 14.008], [3.349, 5.249, 13.304], [6.921, 3.334, 15.367], [8.824, 6.806, 14.706], [9.229, 1.668, 15.624], [8.867, 6.913, 16.893], [5.754, 6.623, 20.018], [3.767, 0.348, 17.039], [0.581, 9.425, 18.881], [4.409, 2.978, 16.706], [10.115, 7.235, 13.018], [2.263, 8.732, 15.362], [0.973, 0.222, 16.642], [2.917, 1.118, 14.625], [6.599, 3.541, 13.262], [8.223, 0.142, 14.542]]}, "structure_after_r2SCAN": {"cell_angstrom": [10.5, 10.5, 30.0], "elements": "O Si O Si O O Si Si O Si O Si O O O O Si O O O O Si Si O O O Si O O O O O Si O O O O Si O O O O Si O O Si Si Si O O O Si O O Si O O O O O O Si Si O O O O O Si Si Si Si O Hf O O Hf O O O Hf Hf O O O Hf O Hf O Hf O O Hf O O O O Hf O O O O O Hf Hf O O Hf Hf O O Hf Hf O Hf O O Hf O O O O O O O O Hf O Hf O Hf O O O O O O Hf O O O Hf Hf Hf O Th O Th O O O O O O O Th Th O Mg O Th O O O Mg Th", "tags": "0011100001111100010101111001100101010111011010111111001101100000000000111122222221121211112122221211111121212222222221211112222111221212111121111111111111111111111111", "positions_angstrom": [[10.264, 2.8, 5.734], [2.263, 7.018, 7.278], [1.585, 3.788, 15.243], [9.156, 10.217, 10.97], [3.788, 6.768, 11.066], [3.798, 2.827, 8.523], [10.419, 5.594, 7.774], [8.931, 3.667, 6.243], [3.517, 6.931, 6.275], [4.39, 6.314, 12.504], [5.305, 1.476, 10.368], [3.848, 2.189, 10.03], [8.048, 4.528, 12.124], [5.759, 9.464, 11.134], [2.628, 7.058, 8.859], [5.298, 7.05, 8.099], [6.586, 6.3, 8.691], [8.875, 9.844, 12.506], [7.691, 7.498, 8.756], [8.849, 6.381, 10.861], [1.378, 5.684, 7.095], [0.85, 9.496, 15.812], [6.088, 8.642, 12.505], [9.065, 2.715, 10.283], [0.18, 0.367, 10.955], [4.754, 1.205, 6.582], [3.985, 2.627, 6.919], [7.822, 0.314, 10.228], [4.796, 7.82, 13.128], [5.816, 10.239, 8.552], [1.142, 0.468, 6.364], [10.264, 9.331, 14.64], [9.658, 3.0, 8.804], [2.15, 3.146, 18.098], [2.437, 2.69, 6.37], [2.126, 6.288, 15.864], [10.167, 6.987, 8.55], [7.269, 5.928, 11.547], [3.565, 3.305, 11.132], [7.229, 7.527, 12.153], [7.506, 3.908, 5.456], [2.395, 9.084, 10.769], [6.192, 0.132, 10.076], [3.308, 9.922, 7.674], [0.075, 3.284, 12.395], [5.055, 7.336, 6.512], [1.578, 10.382, 10.212], [9.052, 7.402, 9.604], [6.48, 5.674, 10.146], [8.072, 2.154, 12.736], [9.47, 8.78, 10.283], [1.009, 5.329, 15.251], [1.452, 8.335, 6.77], [1.031, 9.946, 8.771], [2.434, 7.44, 10.451], [2.638, 1.095, 10.22], [5.306, 8.948, 6.288], [1.104, 6.958, 11.214], [5.836, 5.49, 12.46], [5.923, 6.235, 5.646], [10.247, 4.506, 8.956], [1.723, 9.815, 7.349], [6.281, 4.722, 6.218], [6.855, 5.044, 7.707], [4.933, 3.802, 6.29], [8.547, 2.899, 7.626], [9.44, 5.187, 6.553], [0.447, 2.175, 8.219], [0.943, 2.064, 6.649], [4.836, 10.209, 7.247], [5.438, 2.948, 15.33], [9.065, 3.159, 11.884], [0.648, 5.795, 13.756], [8.627, 3.846, 16.185], [0.438, 7.406, 24.127], [0.432, 9.848, 24.189], [9.187, 3.46, 23.766], [2.183, 7.455, 22.168], [3.933, 7.405, 24.126], [2.184, 2.208, 22.184], [2.183, 8.701, 23.758], [2.047, 2.06, 16.319], [7.537, 5.5, 17.026], [9.184, 10.18, 22.376], [5.835, 1.354, 18.437], [5.686, 3.46, 23.766], [4.04, 1.036, 20.448], [5.704, 2.57, 20.068], [9.359, 6.246, 18.581], [2.009, 7.225, 20.034], [5.681, 7.459, 22.168], [4.562, 9.118, 16.778], [0.436, 6.042, 22.65], [2.184, 4.926, 22.369], [7.435, 9.848, 24.191], [0.435, 4.604, 24.185], [7.434, 0.902, 20.494], [9.184, 8.704, 23.759], [5.97, 1.371, 15.437], [3.199, 8.537, 18.912], [0.465, 8.661, 19.86], [7.989, 8.45, 18.89], [5.794, 4.477, 18.93], [9.366, 7.497, 20.093], [3.934, 11.294, 22.667], [2.173, 11.012, 18.82], [9.187, 7.456, 22.172], [2.298, 2.124, 19.958], [7.436, 11.296, 22.669], [5.686, 4.93, 22.371], [7.436, 2.162, 24.144], [2.185, 3.458, 23.767], [0.434, 11.294, 22.667], [9.188, 4.926, 22.367], [7.438, 6.042, 22.648], [0.438, 2.161, 24.143], [3.932, 9.846, 24.187], [9.026, 2.044, 19.982], [3.936, 2.16, 24.142], [7.578, 3.447, 20.386], [3.848, 6.343, 20.556], [8.846, 3.303, 18.155], [0.409, 1.546, 20.507], [5.686, 10.184, 22.379], [7.438, 4.605, 24.181], [5.685, 2.212, 22.184], [5.684, 8.702, 23.758], [3.839, 3.506, 19.942], [7.359, 10.323, 18.378], [9.195, 11.058, 18.626], [3.934, 6.042, 22.65], [2.183, 10.181, 22.376], [7.51, 6.293, 20.49], [9.185, 2.207, 22.186], [0.403, 6.156, 20.615], [7.433, 7.408, 24.122], [7.785, 9.712, 16.491], [4.097, 10.441, 18.468], [10.084, 5.242, 16.062], [2.295, 6.084, 18.424], [3.934, 4.603, 24.183], [3.818, 4.582, 18.155], [3.082, 7.569, 17.03], [7.813, 4.896, 18.944], [0.438, 8.542, 17.091], [2.371, 3.452, 12.988], [4.655, 6.46, 17.606], [4.28, 10.357, 14.907], [5.688, 9.46, 19.33], [6.336, 9.731, 13.685], [4.775, 3.014, 13.841], [3.359, 5.43, 13.312], [6.871, 3.745, 15.11], [8.696, 7.075, 14.468], [9.236, 2.156, 15.467], [8.778, 7.425, 16.582], [5.572, 7.337, 19.633], [3.648, 0.983, 16.757], [0.448, 10.131, 18.517], [4.429, 3.549, 16.476], [10.048, 7.496, 12.81], [2.358, 9.028, 15.418], [0.802, 0.493, 16.473], [2.614, 1.466, 14.414], [6.488, 3.63, 13.044], [8.256, 0.466, 14.468]]}, "run_times": ["melt and quench of 2 cells with the learned potential PET-MAD, 64 runs (166 atoms): 3,061 to 6,061 s each on 4 vCPUs (AMD EPYC, Intel Xeon).", "r²SCAN relaxation, 127 runs (166 atoms): 162 to 914 s each on 16 vCPUs (AMD EPYC, Intel Xeon).", "HSE06 single point, 4 runs (166 atoms): 492 to 948 s each on 16 vCPUs (AMD EPYC, Intel Xeon)."]}